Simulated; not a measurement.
{"formula": "Rb2NaAl6F21", "space_group": "C2", "property": "point defect", "of": {"defect": "Rb on Na's site"}, "method": {"name": "HSE06 supercell at one k-point, with the atoms held where r²SCAN left them after a search in PBEsol, and corrected for its size", "program": "VASP 6.6.1, with our DFT code for the band gap and the permittivities, and pydefect 0.10.1 for the correction", "known_error": "This sort of defect wasn't checked systematically, but donors' levels deeper than 0.1 eV were 0.3 eV from measured ones on average, and anion vacancies' 0.5 eV; it binds localised holes less deeply than our study in r²SCAN, by up to 2 eV in the widest gaps."}, "notes": ["An electron that might trap itself beside it wasn't sought.", "The remaining notes are on the crystal's structure and ground state.", "The gap of a halide in r²SCAN is typically 25 to 35% too narrow, by our tests."], "caution": "Some of these results are doubtful; see the notes after them.", "structure": {"cell": {"a": 12.044, "b": 6.976, "c": 10.148, "beta": 113.19}, "sites": [["Rb", "4c", 0.1369, 0, 0.9066], ["Na", "2a", 0, 0.4787, 0], ["Al", "4c", 0.0635, 0.4653, 0.6909], ["Al", "4c", 0.1867, 0.7162, 0.3069], ["Al", "4c", 0.1867, 0.2156, 0.3099], ["F", "2b", 0, 0.5127, 0.5], ["F", "4c", 0.0347, 0.6492, 0.2863], ["F", "4c", 0.0525, 0.2841, 0.3395], ["F", "4c", 0.1076, 0.224, 0.1252], ["F", "4c", 0.1231, 0.4226, 0.8757], ["F", "4c", 0.1454, 0.9649, 0.3118], ["F", "4c", 0.1401, 0.7172, 0.12], ["F", "4c", 0.1603, 0.2835, 0.6642], ["F", "4c", 0.1754, 0.6498, 0.7119], ["F", "4c", 0.2305, 0.7047, 0.4989], ["F", "4c", 0.2308, 0.4658, 0.3133]], "relaxed_in": "r²SCAN", "starting_structure": "a calculated one from the Open Quantum Materials Database"}, "values": {"stable_charges": null, "transition_levels": null}, "ground_state": {"method": "r²SCAN", "program": "our DFT code", "energy_above_hull_meV_per_atom": 1, "magnetic_order": "none"}, "notes_on_the_results": {"notes": ["By its imaginary polar vibration the perfect crystal would distort at 0 K, and these numbers are for the undistorted form.", "Charges from +2 to −2 were calculated, in a supercell of 90 atoms whose images lie 10.1 Å apart. There, at one mean-value k-point, away from Γ, VASP relaxed 17 defect structures with PBEsol, and then, with r²SCAN, the best at each charge that the defect held. A relaxation stops, often at its first step in the second functional, once it is predicted to gain under 4 meV more in the first or 8 meV in the second, and that gain is counted. One that runs out of steps may have up to 50 meV left. The size correction (after Kumagai and Oba) uses a static permittivity taken as 4.8 to 11.7 by axis. In our DFT code's perturbation theory with r²SCAN a polar vibration is imaginary, at 25i cm⁻¹, so the crystal has no static permittivity of its own, and that vibration is taken as real and very soft.", "VASP then ran HSE06 on two of the defect's structures and on the perfect cell, with the atoms held. Those are the states that were stable in r²SCAN or might become so, and the hybrid hasn't tested any other charge. The valence-band top is the perfect cell's highest level, moved by r²SCAN's step from its k-point to the true top, and the gap of 9.6 eV is HSE06's by our DFT code.", "Its levels in HSE06 aren't settled, since the study in r²SCAN, with self-interaction taken out, traps a hole on it, and the hybrid binds it less than that study does, and by under 0.6 eV if at all, on a structure from that study.", "Counting from the valence-band top, the study from r²SCAN's energies, in the same gap, has (+1/0) at 2.16 eV. That study's energy at a charge of +1 isn't plain r²SCAN's, whose self-interaction tends to spread a carrier. The trapped hole's energy is taken from its orbital, as calculated in the same structure without that carrier.", "These further numbers aren't settled. By HSE06's own states, at +1 and 0, (+1/0) lies 0.34 eV above the valence-band top."]}, "run_times": {"this_property": ["Our DFT code, r²SCAN single point (30 atoms, 24 k-points): 16 s on 4 vCPUs (Intel Xeon).", "Our DFT code, HSE06 single point with band energies (30 atoms, 15 k-points, bands at 1 k-point): 95 s on 16 vCPUs (Intel Xeon).", "Our DFT code, r²SCAN single point with band energies (30 atoms, 63 k-points, bands at 4 k-points): 8 s on 16 vCPUs (AMD EPYC).", "Our DFT code, r²SCAN DFPT Γ-point phonons, permittivity and Born charges with their ground state (30 atoms, 24 k-points, further k-points of its own for the field's response): 1.7 min on 16 vCPUs (Intel Xeon).", "pydefect, finite-size charge corrections, 23 runs: 2 to 9 s each on 4 vCPUs, summing to 64 s.", "Its runs, timed or not, include those on the perfect crystal, and the semilocal search for the defect's structures."]}}